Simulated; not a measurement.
{"step": "cyclo[C(CH3)(SiH)CHCHCHCH]* → cyclo[C(CH3)(Si)CHCHCHCH]* + H*", "face": "ScSi(010)", "about": "Part of a network of reactions for the thermal atomic layer deposition of ScSi on itself. The slab was cut from the crystal at rev-vdW-DF2's lattice (a = 3.975, b = 9.870, c = 3.658 Å), and is 7.6 Å thick, with its lowest 50% of atoms held and Sc and Si outermost. In rev-vdW-DF2 it had the lowest surface energy of 26 endings of 9 low-index faces that aren't polar, each in its smallest cell, at chemical potentials midway between those of the film's equilibria with its two neighbouring solids. In rev-vdW-DF2's tests of this slab with Cl, CO and an adatom, a finer k-mesh than the energies' moved an energy of adsorption by up to 0.01 eV (0.6%), a wider cell (where the site was the same) by 0.007 eV (0.3%), and more held layers by 0.02 eV (1.1%), where the percentages are of those energies' mean size. Its low work function can bring the program's warning of density in the vacuum, but 7.5 Å more vacuum moved the energies of HN(CH₃)₂, CH₃ and Br by at most 0.001 eV (0.1% of their binding).", "method": "Plane-wave PAW DFT in our DFT code. rev-vdW-DF2 made the structures and vibrations, from starts that learned potentials proposed, and r²SCAN+rVV10, optB88-vdW and RPBE are single points on those structures. optB88-vdW is close kin to rev-vdW-DF2, so their agreement shows little, and RPBE has no dispersion, so it binds large fragments too weakly. A star marks what is adsorbed. Each fragment is alone in its cell on a clean face, where a film that grows is crowded and rough. Energies are electronic, with no zero-point energy unless they say so. The slab is Sc32Si32, with its lowest 32 atoms held, in a cell of 1.16 nm² by 25 Å, with a dipole correction. Its k-mesh is 2×2 shifted for structures and 3×3 for energies, which are extrapolated from a Gaussian smearing of 0.2 eV. Each energy had a search for lower electronic states. rev-vdW-DF2's also tested for a magnet, and the other methods have spin only where it found one. Wavenumbers are with the slab held still, so by the reduced mass the stretch of a bond to one of its atoms is too low, by up to about half where that atom is much the lighter. Reactants and products are each at their lowest found, and apart, from runs that aren't among those timed here. Atoms count as bonded within 1.22 times the sum of their covalent radii plus 0.1 Å, and hollows of different stacking aren't told apart.", "search": "The learned potential PET-MAD began 18 scans and 40 guesses with the bonds half made, and refined the lowest, which it also tried at 24 other places. Another learned potential climbed from 32 copies of the lowest tops. DFT tried 4 of the lowest paths, and a lower one may exist. Moves between sites and conformers are taken to be faster than the step. One calculator jumped between all these structures, which is the likely cause of any warning on its trajectory's energy.", "known_errors": ["Against 15 barriers of small molecules on Ru, Rh, Ir and NiAl, derived from measurements (three are those of functionals that match molecular beams, one of them RPBE), the mean absolute error was 0.41 eV (46% of the mean size) in rev-vdW-DF2, 0.50 (55%) in r²SCAN+rVV10, 0.35 (39%) in optB88-vdW and 0.16 (18%) in RPBE. On average rev-vdW-DF2 put the 7 from the gas 0.56 eV (77%) too low, the 5 splittings on the surface 0.29 eV (31%) too low and the 3 recombinations 0.28 eV (22%) too high. In rev-vdW-DF2, 29 differences between them of over 0.2 eV (0.87 on average) were 58% off, and 86% had the right sign. So rev-vdW-DF2 missed our pass mark (0.2 eV and 25%, with differences under 50% off and 85% right in sign). RPBE met it. Trends between faces are barely tested. No measured case had a halogen, a precursor or a large ligand, or was on Mo or a silicide.", "A random 162 steps were searched again on PET-MAD alone, about three times as hard and from another seed. In rev-vdW-DF2 its top was over 0.1 eV lower (about 14% of a typical barrier) in 24, and that much higher in 11. Only 10 of the lower ones were converged saddles that lead to the products, and those were at most 0.5 eV lower.", "As a test of the program alone, VASP made r²SCAN+rVV10 single points on the same structures for 1099 steps of smaller fragments without spin. Its barriers differed from our DFT code's by a mean 0.004 eV (0.6% of their mean size), and by at most 0.03."], "outcome": "The top is a saddle that was converged on DFT's forces, with a negative curvature along its mode. DFT relaxations from its two sides gave the structures before and after it. Those could stop at 0.05 eV/Å, so either may be a shelf and no true minimum.", "top_above_the_reactants_eV": {"rev-vdW-DF2": 0.48, "r²SCAN+rVV10": 0.47, "optB88-vdW": 0.46, "RPBE": 0.45, "range": "0.03 eV, 6% of their mean size (0.02 eV without RPBE)"}, "reaction_energy_eV": {"rev-vdW-DF2": -0.13, "r²SCAN+rVV10": -0.18, "optB88-vdW": -0.15, "RPBE": -0.2, "range": "0.07 eV, 42% of their mean size (0.05 eV without RPBE)", "signs": "agree"}, "rates": {"about": "By transition-state theory, at kT/h over the highest in free energy of the top and the two sides, with no tunnelling, diffusion or count of equivalent paths. Where two fragments meet, a constant is per site, and is to be multiplied by both coverages. The adsorbate's atoms vibrate harmonically on a rigid slab, with imaginary modes and those under 50 cm⁻¹ raised to that, which understates the entropy of what is loosely bound.", "°C": [200, 300, 400], "forward": {"rev-vdW-DF2_zero_point_change_to_the_top_eV": -0.08, "rev-vdW-DF2_prefactor_over_the_top_at_300_°C_per_s": "1.7e+13", "log10_rate_constant_per_s": {"rev-vdW-DF2": [8.9, 9.7, 10.3], "r²SCAN+rVV10": [9.0, 9.8, 10.4], "optB88-vdW": [9.1, 9.9, 10.4], "RPBE": [9.2, 10.0, 10.5], "range": [0.3, 0.3, 0.2], "range_without_RPBE": [0.2, 0.2, 0.1]}}, "backward": {"rev-vdW-DF2_zero_point_change_to_the_top_eV": -0.04, "rev-vdW-DF2_prefactor_over_the_top_at_300_°C_per_s": "1.3e+13", "log10_rate_constant_per_s": {"rev-vdW-DF2": [7.0, 8.1, 8.9], "r²SCAN+rVV10": [6.6, 7.8, 8.6], "optB88-vdW": [6.9, 8.1, 8.9], "RPBE": [6.5, 7.7, 8.6], "range": [0.5, 0.4, 0.3], "range_without_RPBE": [0.4, 0.3, 0.3]}}}, "in_rev-vdW-DF2": {"apart": {"cyclo[C(CH3)(SiH)CHCHCHCH]*": "Si to 2 Sc and 1 Si; H to 1 Sc; C to 1 Sc", "cyclo[C(CH3)(Si)CHCHCHCH]*": "Si to 2 Sc and 1 Si; C to 1 Sc (×2)", "H*": "H to 2 Sc"}, "along_the_path": {"before": {"eV_against_the_top_on_the_structures_mesh": -0.45, "parting_Si6–H7_Å": 1.61, "bonded": "Si to 2 Sc and 1 Si; H to 1 Sc; C to 1 Sc (×2)"}, "top": {"eV_against_the_top_on_the_structures_mesh": 0.0, "parting_Si6–H7_Å": 2.64, "bonded": "Si to 2 Sc and 1 Si; H to 1 Sc; C to 1 Sc (×2)"}, "after": {"eV_against_the_top_on_the_structures_mesh": -0.55, "parting_Si6–H7_Å": 3.93, "bonded": "Si to 2 Sc and 1 Si; H to 2 Sc; C to 1 Sc"}}, "at_the_top": {"bonds_to_the_slab_Å": {"Si6–Si(s)": [2.31], "Si6–Sc(s)": [2.68, 2.72], "H7–Sc(s)": [1.92], "C8–Sc(s)": [2.78], "C10–Sc(s)": [2.8]}, "own_bonds_Å": {"C1–C5": 1.54, "C5–Si6": 1.99, "C5–C8": 1.48, "C8–C10": 1.38, "C10–C12": 1.46, "C5–C14": 1.48, "C12–C14": 1.38}, "bader_charge_e": -1.3, "bader_charges_e": {"C1": 0.03, "C5": -0.48, "Si6": 0.09, "C8": -0.14, "C10": -0.12, "C12": -0.12, "C14": -0.14}, "work_function_eV": {"clean": 2.93, "with_it": 3.29}, "d_band_centre_of_the_bonded_atoms_when_clean_eV": 1.38, "largest_move_of_a_slab_atom_Å": 0.2, "wavenumbers_cm-1": "377i 55 62 69 137 153 173 193 215 255 290 317 357 431 557 580 690 699 755 801 834 842 854 946 981 1029 1033 1045 1145 1186 1235 1266 1342 1356 1421 1437 1443 1479 2930 2995 3015 3078 3085 3099 3111", "structure_Å": "C1 0.00 0.00 4.33; H2 0.14 1.09 4.44; H3 -1.08 -0.21 4.29; H4 0.43 -0.50 5.22; C5 0.69 -0.51 3.05; Si6 -0.17 0.53 1.59; H7 -2.55 -0.54 1.99; C8 0.59 -1.97 2.82; H9 -0.34 -2.52 2.93; C10 1.85 -2.48 2.58; H11 2.09 -3.54 2.43; C12 2.82 -1.40 2.64; H13 3.90 -1.51 2.54; C14 2.14 -0.23 2.93; H15 2.59 0.74 3.14; Si(s) 0.30 0.01 -0.61; Sc(s) -2.43 0.03 0.16; Sc(s) 0.06 2.72 0.07; Sc(s) 0.51 -2.61 0.12"}}, "run_times": ["a search for a fragment's poses with the learned potential PET-MAD (79 atoms): 443 s on 16 vCPUs (AMD EPYC).", "a search for a step's saddles with the learned potential PET-MAD (79 atoms): 880 s on 16 vCPUs (Intel Xeon).", "rev-vdW-DF2 search for a saddle and its ends in our DFT code, with the learned potential PET-MAD choosing the steps, 2 runs (79 atoms): 317 to 647 s each on 16 vCPUs (AMD EPYC).", "rev-vdW-DF2 relaxation of a slab in our DFT code (64 atoms): 66 s on 16 vCPUs (Intel Xeon).", "rev-vdW-DF2 single point on a slab in our DFT code, with a search for lower electronic states, 3 runs (64 to 79 atoms): 26 to 441 s each on 16 vCPUs (AMD EPYC, Intel Xeon).", "r²SCAN+rVV10 single point on a slab in our DFT code, with a search for lower electronic states, 2 runs (64 to 79 atoms): 99 to 208 s each on 16 vCPUs (AMD EPYC, Intel Xeon).", "optB88-vdW single point on a slab in our DFT code, with a search for lower electronic states, 2 runs (64 to 79 atoms): 34 to 70 s each on 16 vCPUs (AMD EPYC).", "RPBE single point on a slab in our DFT code, with a search for lower electronic states, 2 runs (64 to 79 atoms): 25 to 48 s each on 16 vCPUs (AMD EPYC, Intel Xeon).", "searches for saddles and their ends with a learned potential, and not DFT (79 atoms): 13 s on one shared H100.", "rev-vdW-DF2 force constants of an adsorbate by finite differences in our DFT code, 3 runs (79 atoms): 369 to 2,163 s each on 16 vCPUs (AMD EPYC, Intel Xeon)."]}